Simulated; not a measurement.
{"formula": "SbSiTe3", "space_group": "R-3", "property": "point defect", "of": {"defect": "Te vacancy"}, "method": {"name": "r²SCAN+rVV10 supercell at one k-point, searched from several starting structures in PBEsol, corrected for its size, and set against HSE06's band edges", "program": "VASP 6.6.1, with our DFT code for the band edges and the permittivity, and pydefect 0.10.1 for the correction", "known_error": "Seven anion vacancies' levels were 0.6 eV from measured ones on average; formation energies were 0.5 eV off for Schottky and Frenkel pairs, nearly all in halides, and a like calculation of neutral oxygen vacancies was 0.8 eV off."}, "notes": ["Charges from +2 to −4 were calculated, in a supercell of 50 atoms whose images lie 11.0 Å apart. There, at one mean-value k-point, away from Γ, VASP relaxed 16 defect structures with PBEsol, and then, with r²SCAN+rVV10, the best at each charge that the defect held. A relaxation stops, often at its first step in the second functional, once it is predicted to gain under 4 meV more in the first or 8 meV in the second, and that gain is counted. One that runs out of steps may have up to 50 meV left. The size correction (after Kumagai and Oba) uses a static permittivity of 11 to 45 by axis.", "The remaining notes are on the crystal's structure and ground state.", "Without spin–orbit coupling, a narrow gap in r²SCAN+rVV10 of a compound of Sb, Te, Hg or Tl can be too wide as well as too narrow.", "With spin–orbit coupling a gap in r²SCAN+rVV10 is usually too narrow, so it needn't be nearer the real one than the gap without."], "caution": "Some of these results are doubtful; see the notes after them.", "values": {"host_band_gap_eV": 0.92, "stable_charges": null, "transition_levels": [{"charges": "-3/-4", "above_valence_band_eV": null, "below_conduction_band_eV": null}], "formation_energy_with_fermi_level_at_valence_band_top_eV": {"-3": null, "-4": 2.94}, "formation_energy_with_fermi_level_in_mid_gap_eV": null, "growth_for_these_energies": {"favours_the_defect": "most", "chemical_potentials_from_elements_at_0_K_eV": {"Te": -0.23}, "in_equilibrium_with": ["elemental Sb", "elemental Si"]}, "opposite_growth": {"chemical_potentials_from_elements_at_0_K_eV": {"Te": 0.0}, "in_equilibrium_with": ["elemental Te"], "adds_to_formation_energy_eV": 0.23}}, "structure": {"cell": {"a": 7.204, "c": 21.642}, "sites": [["Sb", "6c", 0, 0, 0.1666], ["Si", "6c", 0, 0, 0.4468], ["Te", "18f", -0.0001, 0.3321, 0.5904]], "relaxed_in": "r²SCAN+rVV10", "starting_structure": "a calculated one from the Open Quantum Materials Database"}, "ground_state": {"method": "r²SCAN+rVV10", "program": "our DFT code", "energy_above_hull_meV_per_atom": 0, "magnetic_order": "none"}, "notes_on_the_results": {"notes": ["Aligned by the mean electrostatic potential, HSE06's valence-band top lies 0.14 eV below r²SCAN+rVV10's, and its conduction-band bottom 0.08 eV above r²SCAN+rVV10's, whose gap is 0.71 eV with the supercell's settings. These values leave out spin–orbit coupling, which narrows the ground state's gap by 0.22 eV. Unless it is said below, a deep level stays put while those edges move, so its depth changes by that edge's shift.", "The level (−3/−4) isn't settled: at a charge of −3, its hole might trap itself in so polar a crystal, and no distortion that would trap it was calculated. Whatever that state's energy, the charges −2 and −4 cross 0.58 eV above the valence-band top and 0.34 eV below the conduction-band bottom.", "At a charge of 0, its nearest Si (at first 2.52 Å away) moves about 0.5 Å inwards. At a charge of −2, one Sb atom nearby moves 2.4 Å, into the empty site, and then has 1 Si at 2.63 Å, 1 Te at 2.93 Å and 1 Sb at 2.99 Å. At a charge of −4, one Sb atom nearby moves 3.1 Å, into the empty site, and then has 1 Si at 2.51 Å and 1 Sb at 2.87 Å.", "These further numbers aren't settled. States at a charge of −1 and −3 aren't counted, since a carrier might trap itself more deeply. If they are counted, then by r²SCAN+rVV10's own states, at +2, +1, 0, −1, −2, −3 and −4, (−1/−2) lies 0.24 eV inside the valence band, (−2/−3) lies 0.43 eV above the valence-band top and (−3/−4) lies 0.18 eV below the conduction-band bottom. The formation energy in mid-gap is then 0.82 eV, under the conditions of growth that favour the defect most.", "Whether a charge more positive than −3 is stable isn't known, since that turns on an energy that this method can't give.", "These numbers aren't settled, and are only for information. The charges that came out stable are 0, −2 and −4. With the Fermi level at the valence-band top, the formation energy came out at 2.00 eV at a charge of +2, 1.68 eV at +1, 1.46 eV at 0, 1.78 eV at −2 and 2.74 eV or less at −3. A bound isn't a run's energy, but that of the next charge with a weakly bound carrier added. Counted from the valence-band top, the runs put the level (0/−2) at 0.16 eV and the level (−2/−4) at 0.58 eV. In mid-gap the formation energy came out at 0.86 eV.", "With the Fermi level less than 0.19 eV below the conduction-band bottom its energy is below zero, so it would form until it had pushed the Fermi level back.", "The size correction reaches 1.7 eV, so the energy at a charge of −4 is less sure. At a charge of −2 it has in effect become Sb on Te's site beside a vacancy of Sb. No barrier to that change was calculated, so a plain vacancy may persist, with other levels. Only the nearest neighbours are listed, so longer bonds may be left out."]}, "run_times": {"this_property": ["Our DFT code, r²SCAN single point, 2 runs (10 atoms): 11 s (32 k-points) and 14 s (5×5×5 k-mesh) on 4 vCPUs (Intel Xeon).", "Our DFT code, r²SCAN single point with band energies, 5 runs (10 atoms): from 12 s (4×4×4 k-mesh, bands at 4 k-points) to 41 s (81 k-points, bands at 90 k-points) on 4 vCPUs (Intel Xeon), summing to 1.7 min.", "Our DFT code, HSE06 single point with band energies (10 atoms, 4×4×4 k-mesh, bands at 2 k-points): 79 s on 16 vCPUs (AMD EPYC).", "Our DFT code, r²SCAN DFPT Γ-point phonons, permittivity and Born charges with their ground state (10 atoms, 5×5×5 k-mesh, further k-points of its own for the field's response): 8.8 min on 4 vCPUs (Intel Xeon 6975P-C).", "pydefect, finite-size charge corrections, 20 runs: 2 to 4 s each on 4 vCPUs (AMD EPYC), summing to 50 s.", "Its runs, timed or not, include those on the perfect crystal, and any on an element, but not those behind its hull of competing phases."]}}